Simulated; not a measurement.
{"formula": "Mn3O5F", "space_group": "P2/m", "property": "orbital make-up of the electronic states", "method": {"name": "r²SCAN+U (U = 1.7 eV on Mn), with Löwdin's projections of the states", "program": "our DFT code", "known_error": "In our tests on eleven compounds of Cr to Ni, VASP's U, which acts on other orbitals than our DFT code's, gave the d states 1 to 9 points more of the valence edge, in one made the lowest empty state another band's, and moved the d states' centre up by up to 0.4 eV and the anion's p down by up to 0.6 in the five where those were compared, while another choice of orbitals often changes a share by 10 to 60% of itself."}, "notes": ["Our DFT code projects the states on free atoms' orbitals, made orthogonal by Löwdin's method, and our own script averages over energy, so counts and shares are approximate.", "A shell's centre is the mean energy of the middle 80% of its filled states, over all its element's atoms, and its marks are the means around their 10% and 90% points. Its count includes its share of the bonds, so a formally empty shell has one too.", "What a shell has below the lowest energy that is counted, as in the 2s bands of N, O and F, is left out, so its count can be short.", "Energies are from the Fermi level, and states are counted down to −12 eV. A shell may have gaps between its marks, so its centre is a mean and needn't be a level. Weight in a distant band can pull a mark far out, and the centre too.", "The U lowers the filled states of the shell that it acts on and raises the empty ones, so these figures depend on its size.", "Densities of states are of both spins, and are converged to about 5%, except beside narrow peaks and in dips. Those at the Fermi level are averaged over about 0.1 eV, so beside a steep edge they take in its tail.", "The rest of the states lies in shells that aren't named, such as most elements' outer s, or in no orbital, as between the atoms. Most metals' empty p shells aren't projected on, so their neighbours' counts and shares take in part of that weight.", "The remaining notes are on the crystal's structure and ground state.", "r²SCAN+U can choose the wrong magnetic order, or give one to a crystal that really has none."], "caution": "The crystal's structure or ground state is in some doubt; see the notes after the results.", "values": {"filled_shells": {"Mn 3d": {"electrons_per_atom": 4.8, "centre_eV": -4.81, "lower_mark_eV": -7.1, "upper_mark_eV": -1.9}, "O 2p": {"electrons_per_atom": 5.0, "centre_eV": -3.99, "lower_mark_eV": -6.7, "upper_mark_eV": -1.5}, "F 2p": {"electrons_per_atom": 5.6, "centre_eV": -5.93, "lower_mark_eV": -7.6, "upper_mark_eV": -3.7}}, "states_at_the_fermi_level_per_eV_per_atom": 0.16, "mean_states_per_eV_per_atom_in_ranges_from_the_fermi_level": {"−1.5 to 0 eV": 0.28, "−0.3 to 0 eV": 0.15, "0 to 0.3 eV": 0.16, "0 to 1.5 eV": 0.19}, "shares_at_the_fermi_level_percent": {"Mn 3d": 58, "O 2p": 30, "F 2p": 4, "the rest": 9}, "states_at_the_fermi_level_per_eV_per_atom_of_its_element": {"Mn 3d": 0.28, "O 2p": 0.087, "F 2p": 0.055}}, "structure": {"cell": {"a": 4.465, "b": 2.96, "c": 13.408, "beta": 92.03}, "sites": [["Mn", "1a", 0, 0, 0], ["Mn", "1h", 0.5, 0.5, 0.5], ["Mn", "2m", 0.02, 0, 0.6601], ["Mn", "2n", 0.479, 0.5, 0.8402], ["O", "2m", 0.2975, 0, 0.7703], ["O", "2m", 0.3127, 0, 0.1007], ["O", "2m", 0.3043, 0, 0.4345], ["O", "2n", 0.1866, 0.5, 0.9353], ["O", "2n", 0.2016, 0.5, 0.6012], ["F", "2n", 0.206, 0.5, 0.2661]], "relaxed_in": "r²SCAN+U (U = 1.7 eV on Mn)", "starting_structure": "a calculated one from the Materials Project"}, "ground_state": {"method": "r²SCAN+U", "program": "our DFT code", "energy_above_hull_meV_per_atom": 38, "magnetic_order": "ferromagnetic"}, "notes_on_the_results": {"notes": ["Within 1.5 eV of the Fermi level the density of states, per eV and atom and averaged over about 0.1 eV, is highest (0.71) at −1.30 eV. Within 1.5 eV of the Fermi level it is lowest (0.064) at −0.55 eV.", "The remaining notes are on the crystal's structure and ground state.", "The electrons with a U may settle in several states, and this is the lowest that a search found in this cell.", "The crystal comes out as a metal with its U, which suits insulators: a U favours moments, and an order of charges or orbitals that would open a gap can be missed."]}, "run_times": {"this_property": ["Our DFT code, r²SCAN+U single point with density of states (18 atoms, 288 k-points, 1,650-point k-mesh for the density of states, spin-polarised): 2.3 min on 16 vCPUs (AMD EPYC)."]}}